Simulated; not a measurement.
{"formula": "Mg2ZnNpO6", "space_group": "R3", "property": "effective masses", "method": {"name": "r²SCAN without spin–orbit coupling or phonons, as the bare bands' conductivity masses, averaged over each edge's carriers at 300 K", "program": "The DFT code and BoltzTraP2 26.3.1"}, "notes": ["A carrier's mass is the harmonic mean over directions.", "The distance to the next band is the least at one k-point, among the states within 0.1 eV of the edge.", "A density-of-states mass is that of one band with both spins which would hold as many carriers.", "The moments are held in their order, which a real crystal may have lost at 300 K. Another order, even of nearly the same energy, can halve or double a heavy mass.", "Values are capped at 50 mₑ. A heavier mass is only rough, and the interpolation's noise can make it far too light.", "In reality an actinide's 5f bands are much changed by spin–orbit coupling and by correlation, which are left out, so the figures for any edge that is made of them are only a rough guide.", "Coordinates of k are in the reciprocal axes of the conventional cell.", "The remaining notes are on the crystal's structure and ground state.", "A partly filled 5f shell has several states in r²SCAN, and a calculation can end in one that is up to 0.1 eV per atom above the lowest, with another gap and another ranking of the magnetic orders.", "The ground state's moments on neptunium are the spins alone, without the orbital moments that spin–orbit coupling brings. The real moments on neptunium, and their order, may be quite different, or they may vanish.", "r²SCAN puts the filled 5f levels of neptunium too high and the empty ones too low, so the real gap may be much wider than r²SCAN's, as it was by 1.5 to 2 eV in our tests of three dioxides.", "With spin–orbit coupling a gap in r²SCAN is usually too narrow, so it needn't be nearer the real one than the gap without.", "r²SCAN can choose the wrong magnetic order, or give one to a crystal that really has none."], "caution": "Some of these results are doubtful; see the notes after them.", "structure": {"cell": {"a": 5.275, "c": 14.21}, "sites": [["Mg", "3a", 0, 0, 0], ["Mg", "3a", 0, 0, 0.4919], ["Zn", "3a", 0, 0, 0.2076], ["Np", "3a", 0, 0, 0.6983], ["O", "9b", 0.03, 0.3574, 0.7677], ["O", "9b", 0.033, 0.6672, 0.2704]], "relaxed_in": "r²SCAN", "starting_structure": "a calculated one from the Alexandria database"}, "values": {"electron_mass_mₑ": 3.4, "electron_masses_by_direction_mₑ": {"in the ab plane": 3.4, "along c": 3.3}, "electron_density_of_states_mass_mₑ": 1.9, "effective_density_of_conduction_states_at_300_K_per_cm3": 6.4e+19, "conduction_bottom_at": "zone-boundary point k = (0, 0, 1.5)", "distance_to_the_next_conduction_band_of_its_spin_eV": 0.17, "distance_to_the_conduction_bottom_of_the_other_spin_eV": 0.18, "hole_mass_mₑ": "over 50", "hole_masses_by_direction_mₑ": {"in the ab plane": "over 50", "along c": "over 50"}, "hole_density_of_states_mass_mₑ": 31, "effective_density_of_valence_states_at_300_K_per_cm3": 4.4e+21, "valence_top_at": "near k = (0.34, 0.38, 0.12)", "distance_to_the_next_valence_band_of_its_spin_eV": 0.43, "distance_to_the_valence_top_of_the_other_spin_eV": 0.33}, "ground_state": {"method": "r²SCAN", "program": "dft", "energy_above_hull_meV_per_atom": 47, "magnetic_order": "ferromagnetic", "kind_of_order_is_decided_in_this_method": false}, "notes_on_the_results": {"notes": ["Holes, whose edge lies at a point near k = (0.34, 0.38, 0.12): 100 mₑ in the ab plane and 670 along c, with a harmonic mean of 140. Their density-of-states mass, that of one band with both spins which would hold as many carriers as all their valleys do, is 31.5 mₑ. At the edge's own wavevector, the next band of its spin lies 0.70 eV lower. Among the states within 0.1 eV of the edge, that vertical distance falls to about 0.43 eV. The other spin's edge lies about 0.33 eV lower.", "HSE06 puts the valence top at zone-boundary point k = (0.5, 0, 0.5), so the holes' masses may differ from these.", "The gap of these bands, 1.98 eV, is well under HSE06's, 3.53, so their edges may be other states than the real ones, or have other shapes.", "The remaining notes are on the crystal's structure and ground state.", "The magnetic order is undecided, since the lowest states are too close to rank with confidence.", "The gap depends on the order: in r²SCAN and on the same k-points, another state, with opposed spins and no net moment, has a gap that is 0.07 eV wider."], "on_the_method": {"known_error": "We have no test on magnets or on bands as narrow as its electrons' and holes', whose masses depend strongly on the functional, and whose real carriers often hop as small polarons."}}, "run_times": {"this_property": ["r²SCAN single point with band energies, 5 runs (10 atoms, 392 k-points, spin-polarised): from 24 s (bands at 1 k-point) to 40 s (bands at 320 k-points) on 16 vCPUs (Intel Xeon), summing to 2.7 min.", "BoltzTraP2, band interpolation and Boltzmann transport (10 atoms, 9 bands, 197 irreducible k-points): 14 s on 4 vCPUs (AMD EPYC).", "Together these used 44 vCPU-minutes."]}}